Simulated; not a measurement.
{"formula": "VOF3", "space_group": "Pc", "property": "spin–orbit splittings at the band edges", "method": {"name": "r²SCAN with spin–orbit coupling", "program": "dft", "known_error": "In our tests on 11 semiconductors with no atom heavier than tellurium, r²SCAN's split-off energies were typically 5% under the measured ones (in Carrier and Wei, arXiv:cond-mat/0403409), while its gaps are usually too narrow, and its spin splittings have had only one test against measurement (Sakano et al., arXiv:1205.3005)."}, "notes": ["The bands, and so the gap, were made self-consistent with spin–orbit coupling, with no atom moved.", "Coordinates of k are in the reciprocal axes of the conventional cell.", "The remaining notes are on the crystal's structure and ground state.", "In our tests on thirteen oxides of pentavalent V, the gap in r²SCAN was from 13% narrower than the measured one to 30% wider, and more often wider."], "values": {"r²SCAN_gap_without_the_coupling_eV": 3.5, "r²SCAN_gap_with_the_coupling_eV": 3.5, "valence_top_at": "near k = (0, 0.08, 0)", "conduction_bottom_at": "near k = (0, 0.42, 0)", "valence_spin_splitting_meV": 3, "valence_spin_splitting_coefficient_α_eV_Å": "under 0.05", "conduction_spin_splitting_meV": 5, "conduction_spin_splitting_coefficient_α_eV_Å": "under 0.05"}, "structure": {"cell": {"a": 5.152, "b": 5.005, "c": 5.406, "beta": 118.71}, "sites": [["V", "2a", 0, 0.2326, 0], ["O", "2a", 0.0885, 0.0578, 0.2786], ["F", "2a", 0.336, 0.3586, 0.0507], ["F", "2a", 0.6408, 0.1324, 0.772], ["F", "2a", 0.8856, 0.4604, 0.5811]], "relaxed_in": "r²SCAN+rVV10", "starting_structure": "a calculated one from the Materials Project"}, "ground_state": {"method": "r²SCAN+rVV10", "program": "dft", "energy_above_hull_meV_per_atom": 18, "magnetic_order": "none"}, "notes_on_the_results": {"notes": ["Without the coupling, the valence edge at Γ has three levels within 271 meV. With it, the second pair of levels there lies 102 meV lower than the first, and the third 272 meV lower. The closest fit to one threefold level has a split-off energy of 20 meV. That doesn't count as a value, since unrelated levels can fit so small an energy by chance.", "Without the coupling, the conduction edge at the zone-boundary point k = (0, 0.5, 0) has three levels within 254 meV. With it, the second pair of levels there lies 228 meV higher than the first, and the third 256 meV higher. The closest fit to one threefold level has a split-off energy of 19 meV. That doesn't count as a value, since unrelated levels can fit so small an energy by chance.", "Spins at the valence edge: the band's two branches lie 2.7 meV apart. The edge lies 0.105 Å⁻¹ from Γ, where time reversal makes them meet, and under 1 meV higher than the band there. Near Γ they have no splitting that is linear in k, or one with a coefficient under 0.05 eV Å. The fit gives about 0.013, which is too small to be resolved here.", "Spins at the conduction edge: the band's two branches lie 5.1 meV apart. The edge lies 0.105 Å⁻¹ from the zone-boundary point k = (0, 0.5, 0), where time reversal makes them meet, and under 1 meV lower than the band there. Near that point they have no splitting that is linear in k, or one with a coefficient under 0.05 eV Å. The fit gives about 0.049, which is too small to be resolved here.", "The remaining notes are on the crystal's structure and ground state.", "The crystal lies 18 meV per atom above another structure of this formula, one from our own calculations in space group P2_1/c."]}, "run_times": {"this_property": ["r²SCAN single point, 2 runs (10 atoms): 7 s (72 k-points) and 15 s (300 k-points) on 4 vCPUs (AMD EPYC).", "r²SCAN single point with band energies, 2 runs (10 atoms, 72 k-points): 9 s (bands at 10 k-points) and 19 s (bands at 155 k-points) on 4 vCPUs (AMD EPYC).", "r²SCAN+SOC single point with band energies (10 atoms, 72 k-points, with a search for the band edges over many further k-points): 18 s on 16 vCPUs (AMD EPYC).", "Together these used 8.1 vCPU-minutes."]}}